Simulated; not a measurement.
{"series": "Ions by the loss of X from GaFX, in the gas", "what_changes": "the ligand X", "about": "These values are gathered from the members' own records, and the series may have further members that aren't given here. A pair of members is compared in the methods that have both. The methods disagree on it if two put it in opposite orders, each by more than any stated margin, and it's otherwise too close to tell if one is within that margin. Signs are counted likewise. A percentage is null where the mean size is within the margin. Agreement between methods doesn't show that they're right.", "quantities": [{"quantity": "the threshold at 0 K of dissociative attachment, with the electron on what is lost, in eV", "methods_and_checks": ["A threshold is the least energy that an electron has to bring for the parts at rest, with no barrier or resonance calculated, and a negative one means that the step gives out energy. Single points in PySCF, in a triple-zeta basis with diffuse functions (quadruple zeta for CCSD(T)), on ωB97X-D3(BJ) structures, with a shared spin–orbit shift and, unless the value is vertical, zero-point energy. A member may never have been made. Each ion has the lowest form that any start reached. Other isomers weren't searched for, and may lie lower. Thresholds of attachment aren't checked against measurements."], "members": [{"member": "e⁻ + GaHF → GaF + H⁻ (X = H)", "ωB97M-V": 0.02, "PBE0-D3(BJ)": 0.27, "r²SCAN-D4": 0.32, "B2GP-PLYP-D3(BJ)": 0.28, "CCSD(T)": 0.09}, {"member": "e⁻ + GaMeF → GaF + CH3⁻ (X = Me)", "ωB97M-V": 0.62, "PBE0-D3(BJ)": 0.86, "r²SCAN-D4": 0.88, "B2GP-PLYP-D3(BJ)": 0.75, "CCSD(T)": 0.63}, {"member": "e⁻ + GaF2 → GaF + F⁻ (X = F)", "ωB97M-V": -0.52, "PBE0-D3(BJ)": -0.34, "r²SCAN-D4": -0.19, "B2GP-PLYP-D3(BJ)": -0.43, "CCSD(T)": -0.45}, {"member": "e⁻ + GaFCl → GaF + Cl⁻ (X = Cl)", "ωB97M-V": -1.79, "PBE0-D3(BJ)": -1.57, "r²SCAN-D4": -1.49, "B2GP-PLYP-D3(BJ)": -1.66, "CCSD(T)": -1.73}, {"member": "e⁻ + GaFBr → GaF + Br⁻ (X = Br)", "ωB97M-V": -2.03, "PBE0-D3(BJ)": -1.81, "r²SCAN-D4": -1.74, "B2GP-PLYP-D3(BJ)": -1.88, "CCSD(T)": -2.0}, {"member": "e⁻ + GaFI → GaF + I⁻ (X = I)", "ωB97M-V": -2.32, "PBE0-D3(BJ)": -2.08, "r²SCAN-D4": -2.02, "B2GP-PLYP-D3(BJ)": -2.11, "CCSD(T)": -2.29}, {"member": "e⁻ + GaF(NH2) → GaF + NH2⁻ (X = NH2, amido)", "ωB97M-V": 0.45, "PBE0-D3(BJ)": 0.68, "r²SCAN-D4": 0.73, "B2GP-PLYP-D3(BJ)": 0.57, "CCSD(T)": 0.47}, {"member": "e⁻ + GaF(OH) → GaF + OH⁻ (X = OH, hydroxo)", "ωB97M-V": 0.1, "PBE0-D3(BJ)": 0.31, "r²SCAN-D4": 0.42, "B2GP-PLYP-D3(BJ)": 0.19, "CCSD(T)": 0.13}], "agreement": {"margin": 0.05, "all methods": {"on_each_member's_sign": {"agree": 7, "disagree": 0, "too_close_to_tell": 1}, "on_each_pair's_order": {"agree": 27, "disagree": 1}}, "PBE0-D3(BJ) against ωB97M-V": {"on_each_member's_sign": {"agree": 7, "disagree": 0, "too_close_to_tell": 1}, "on_each_pair's_order": {"agree": 27, "disagree": 0, "too_close_to_tell": 1}, "mean_difference": 0.224, "mean_absolute_difference_as_percent_of_the_mean_size": 22.8, "mean_absolute_difference_in_changes_between_members_as_percent_of_their_mean_size": 1.8}, "r²SCAN-D4 against ωB97M-V": {"on_each_member's_sign": {"agree": 7, "disagree": 0, "too_close_to_tell": 1}, "on_each_pair's_order": {"agree": 28, "disagree": 0}, "mean_difference": 0.297, "mean_absolute_difference_as_percent_of_the_mean_size": 30.3, "mean_absolute_difference_in_changes_between_members_as_percent_of_their_mean_size": 1.8}, "B2GP-PLYP-D3(BJ) against ωB97M-V": {"on_each_member's_sign": {"agree": 7, "disagree": 0, "too_close_to_tell": 1}, "on_each_pair's_order": {"agree": 27, "disagree": 1}, "mean_difference": 0.147, "mean_absolute_difference_as_percent_of_the_mean_size": 15.0, "mean_absolute_difference_in_changes_between_members_as_percent_of_their_mean_size": 4.8}, "CCSD(T) against ωB97M-V": {"on_each_member's_sign": {"agree": 7, "disagree": 0, "too_close_to_tell": 1}, "on_each_pair's_order": {"agree": 27, "disagree": 0, "too_close_to_tell": 1}, "mean_difference": 0.04, "mean_absolute_difference_as_percent_of_the_mean_size": 4.1, "mean_absolute_difference_in_changes_between_members_as_percent_of_their_mean_size": 1.9}}}, {"quantity": "the threshold at 0 K of dissociative ionisation, in eV", "methods_and_checks": ["A threshold is the least energy that an electron has to bring for the parts at rest, with no barrier or resonance calculated, and a negative one means that the step gives out energy. Single points in PySCF, in a triple-zeta basis with diffuse functions (quadruple zeta for CCSD(T)), on ωB97X-D3(BJ) structures, with a shared spin–orbit shift and, unless the value is vertical, zero-point energy. A member may never have been made. Each ion has the lowest form that any start reached. Other isomers weren't searched for, and may lie lower. The check that follows covers only the members that are marked as within it. On 16 measured thresholds of dissociative ionisation (of halomethanes, three hydrides and three carbonyls), ωB97M-V is off by a mean of 0.25 eV (2.1%), which passes the limit of 3% that was set beforehand, as do its trends."], "members": [{"member": "e⁻ + GaHF → GaF⁺ + H + 2 e⁻ (X = H)", "ωB97M-V": 11.4, "PBE0-D3(BJ)": 11.34, "r²SCAN-D4": 11.49, "B2GP-PLYP-D3(BJ)": 11.31, "CCSD(T)": 11.43}, {"member": "e⁻ + GaMeF → GaF⁺ + CH3 + 2 e⁻ (X = Me)", "ωB97M-V": 11.3, "PBE0-D3(BJ)": 11.27, "r²SCAN-D4": 11.23, "B2GP-PLYP-D3(BJ)": 11.22, "CCSD(T)": 11.3}, {"member": "e⁻ + GaF2 → GaF⁺ + F + 2 e⁻ (X = F)", "ωB97M-V": 13.44, "PBE0-D3(BJ)": 13.37, "r²SCAN-D4": 13.58, "B2GP-PLYP-D3(BJ)": 13.44, "CCSD(T)": 13.51}, {"member": "e⁻ + GaFCl → GaF⁺ + Cl + 2 e⁻ (X = Cl)", "ωB97M-V": 12.42, "PBE0-D3(BJ)": 12.43, "r²SCAN-D4": 12.56, "B2GP-PLYP-D3(BJ)": 12.36, "CCSD(T)": 12.41}, {"member": "e⁻ + GaFBr → GaF⁺ + Br + 2 e⁻ (X = Br)", "ωB97M-V": 11.82, "PBE0-D3(BJ)": 11.94, "r²SCAN-D4": 12.07, "B2GP-PLYP-D3(BJ)": 11.87, "CCSD(T)": 11.88}, {"member": "e⁻ + GaFI → GaF⁺ + I + 2 e⁻ (X = I)", "ωB97M-V": 11.23, "PBE0-D3(BJ)": 11.38, "r²SCAN-D4": 11.47, "B2GP-PLYP-D3(BJ)": 11.32, "CCSD(T)": 11.27}, {"member": "e⁻ + GaF(NH2) → GaF⁺ + NH2 + 2 e⁻ (X = NH2, amido)", "ωB97M-V": 11.75, "PBE0-D3(BJ)": 11.7, "r²SCAN-D4": 11.74, "B2GP-PLYP-D3(BJ)": 11.73, "CCSD(T)": 11.81}, {"member": "e⁻ + GaF(OH) → GaF⁺ + OH + 2 e⁻ (X = OH, hydroxo)", "ωB97M-V": 12.43, "PBE0-D3(BJ)": 12.38, "r²SCAN-D4": 12.51, "B2GP-PLYP-D3(BJ)": 12.44, "CCSD(T)": 12.52}], "agreement": {"margin": 0.05, "all methods": {"on_each_member's_sign": {"agree": 8, "disagree": 0}, "on_each_pair's_order": {"agree": 25, "disagree": 1, "too_close_to_tell": 2}}, "PBE0-D3(BJ) against ωB97M-V": {"on_each_member's_sign": {"agree": 8, "disagree": 0}, "on_each_pair's_order": {"agree": 25, "disagree": 1, "too_close_to_tell": 2}, "mean_difference": 0.0025, "mean_absolute_difference_as_percent_of_the_mean_size": 0.6, "mean_absolute_difference_in_changes_between_members_as_percent_of_their_mean_size": 10.9}, "r²SCAN-D4 against ωB97M-V": {"on_each_member's_sign": {"agree": 8, "disagree": 0}, "on_each_pair's_order": {"agree": 25, "disagree": 1, "too_close_to_tell": 2}, "mean_difference": 0.108, "mean_absolute_difference_as_percent_of_the_mean_size": 1.1, "mean_absolute_difference_in_changes_between_members_as_percent_of_their_mean_size": 15.3}, "B2GP-PLYP-D3(BJ) against ωB97M-V": {"on_each_member's_sign": {"agree": 8, "disagree": 0}, "on_each_pair's_order": {"agree": 25, "disagree": 1, "too_close_to_tell": 2}, "mean_difference": -0.0125, "mean_absolute_difference_as_percent_of_the_mean_size": 0.4, "mean_absolute_difference_in_changes_between_members_as_percent_of_their_mean_size": 8.8}, "CCSD(T) against ωB97M-V": {"on_each_member's_sign": {"agree": 8, "disagree": 0}, "on_each_pair's_order": {"agree": 26, "disagree": 0, "too_close_to_tell": 2}, "mean_difference": 0.0425, "mean_absolute_difference_as_percent_of_the_mean_size": 0.4, "mean_absolute_difference_in_changes_between_members_as_percent_of_their_mean_size": 4.8}}}]}